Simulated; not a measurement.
{"material": "amorphous SiO₂/largely crystalline HfO₂ with an oxide layer of 50% Ba and 50% In, at 3.6×10¹⁴ cations/cm²", "family": "thinner and thicker dipole layers between amorphous silica and largely crystalline hafnia", "design": {"dopant": "Ba", "codopant": "In", "share": 50, "cations": 4}, "added_cations_1e14_per_cm2": {"Ba": 1.81, "In": 1.81}, "method": "Learned potentials made this structure. NEP89 quenched the two films, and PET-MAD relaxed them, and then, with every mass set to 25 u, melted the middle of the stack at 5000 K, held it at 3200 K for 4.5 ps, cooled it to 1400 K in 9 ps and then to 100 K, and relaxed it. r²SCAN at 500 eV (PAW, Γ point, dipole correction) then relaxed it for up to 12 steps, towards 0.12 eV/Å. Atoms tagged 0 stayed where the potentials put them, and those tagged 2 moved as one body. The undoped stacks' and crystalline oxides' values were calculated beforehand in the DFT code, with the same PAW files. A threshold shift is the vacuum step of a blank, which is the same stack with a layer of HfO₂, less this stack's. The blank's layer has as many cations as this one. What HSE06 adds to the blank is taken from a blank with eight. No cell was tested for whether bonds still join the silica to the hafnia.", "check_against_measurements": "At this dose the method failed its check. With La, Al and Y, mean shifts from the blank were 0.165 V off, where predicting no shift gives 0.166, though the three came out in the measured order. From the stack with no layer, which wasn't the check's zero, they were 0.05 V off. The measured values were interpolated or scaled from other doses, and the other elements and quantities are unchecked at this one. No measured shift was compared for Ba. No measured shift was compared for In.", "limits": "There is no silicon channel, gate metal or fixed charge, and the layer was put at the interface by hand. The potentials have no explicit long-range electrostatics. PET-MAD's energies favour large dipoles more than r²SCAN's do, so it probably exaggerates differences between layers. The slab's free faces can set its gap. The melt's height is fixed by an assumed volume for each oxide, which the added thickness mostly repeats.", "note": "This is one small glass. Its step scatters from glass to glass by 0.6 to 1.2 V, depending on the layer, so only the mean of many is a prediction. A state's shares are as the DFT code divides it among the atoms, and another division would give other shares.", "zero_of_the_shifts": "The blank only adds HfO₂ to HfO₂, which should shift nothing, yet its vacuum step lies 0.21 ± 0.05 V from that of the stack with no layer, for an unknown cause. So the zero of these shifts is unsure by about that much, and those from the blank were mostly more negative than the measured ones.", "threshold_shift_of_all_cells_V": {"mean": -0.468, "standard_error": 0.082, "cells": 128, "mean_from_the_stack_with_no_layer": -0.255}, "r2SCAN": {"vacuum_step_hafnia_less_silica_eV": 0.652, "slab_gap_eV": 2.583, "highest_filled_state_shares": {"O": 0.95, "Si": 0.0, "Hf": 0.05, "Ba": 0.0, "In": 0.0}, "lowest_empty_state_shares": {"O": 0.53, "Si": 0.05, "Hf": 0.02, "Ba": 0.02, "In": 0.37}, "threshold_shift_V": -3.127, "largest_force_left_eV_per_angstrom": 0.105, "dopants": {"Ba": {"effective_coordination_number": 4.75, "oxygen_bond_angstrom": 2.695, "share_of_its_oxygens_on_Si": 1.0, "share_of_its_oxygens_on_Hf": 0.0}, "In": {"effective_coordination_number": 4.09, "oxygen_bond_angstrom": 2.134, "share_of_its_oxygens_on_Si": 0.75, "share_of_its_oxygens_on_Hf": 0.5}}, "Si_O_Si_bridges": 43, "oxygens_on_one_Si": 10, "O_O_bonds": 0}, "structure_from_the_learned_potentials": {"cell_angstrom": [10.5, 10.5, 28.0], "elements": "O O O O O O Si Si Si O O O Si O Si Si Si Si O O O O O Si O O O Si O O Si O O O Si O O O Si O O Si O O O O O Si Si O Si O O O O O Si O O Si O Si O Si Si Si O O Si O O O O Hf Hf O Hf Hf O O Hf O O O Hf O O O O O O O Hf O Hf O O O O O Hf Hf O O O Hf Hf Hf O Hf O Hf O O O Hf O Hf O O O O O Hf O O O O O Hf O O Hf O Hf O O O Hf O O Hf Hf O O Ba O O Ba In O O In", "tags": "110011000000110100011000011101011011011011000001000010111000010101010111122221121222212121222121212221222112111121121212212111122212111111112212111111111", "positions_angstrom": [[2.635, 3.562, 13.037], [3.324, 5.062, 10.491], [2.245, 6.961, 6.036], [9.739, 0.756, 5.25], [1.676, 0.949, 11.068], [5.762, 0.033, 10.617], [4.377, 3.445, 6.818], [8.325, 4.834, 6.598], [2.793, 5.748, 6.965], [3.972, 4.904, 6.185], [1.731, 2.239, 8.888], [9.006, 8.667, 5.577], [5.431, 9.359, 13.783], [8.932, 2.315, 13.805], [6.05, 4.673, 8.826], [10.035, 1.086, 13.959], [5.438, 9.182, 6.654], [8.047, 7.608, 6.374], [8.058, 1.578, 7.02], [3.997, 1.934, 10.989], [3.832, 7.68, 10.712], [2.16, 9.079, 7.787], [0.265, 2.458, 6.826], [9.608, 6.411, 8.609], [4.755, 3.789, 8.378], [6.888, 4.058, 10.049], [6.668, 8.271, 13.433], [0.854, 10.103, 11.426], [3.973, 8.956, 5.978], [8.468, 4.995, 14.781], [6.451, 1.424, 6.898], [0.941, 1.898, 14.304], [1.975, 4.395, 15.354], [10.213, 9.863, 7.457], [9.024, 3.939, 13.671], [8.278, 4.26, 12.245], [1.187, 9.284, 5.379], [5.566, 6.14, 9.401], [5.316, 1.226, 11.705], [9.506, 5.06, 7.711], [9.343, 6.23, 10.158], [1.464, 3.464, 14.162], [5.422, 9.258, 8.297], [1.712, 4.614, 7.436], [3.032, 2.526, 6.704], [6.487, 8.022, 6.248], [5.645, 2.652, 6.186], [3.934, 6.31, 9.778], [9.346, 2.083, 6.16], [3.34, 6.514, 8.277], [2.411, 8.58, 6.251], [6.914, 4.845, 7.445], [9.427, 0.146, 15.097], [8.411, 7.38, 7.983], [0.371, 9.506, 9.946], [10.273, 0.143, 12.546], [2.749, 1.469, 9.999], [0.404, 7.352, 8.38], [8.251, 6.157, 5.661], [1.647, 2.975, 7.459], [6.047, 0.08, 6.094], [3.073, 7.918, 12.194], [5.942, 1.275, 8.431], [6.765, 3.988, 11.685], [10.173, 9.781, 5.836], [5.116, 0.098, 9.133], [8.738, 3.546, 5.676], [3.528, 0.362, 9.108], [0.667, 8.96, 8.4], [6.314, 2.457, 11.99], [1.799, 8.929, 12.02], [5.355, 0.33, 13.032], [2.607, 6.51, 12.796], [1.978, 4.316, 21.218], [8.975, 4.309, 21.224], [0.226, 0.174, 20.926], [0.231, 6.899, 22.319], [7.268, 8.033, 18.515], [5.465, 9.258, 19.02], [7.229, 5.425, 20.939], [9.242, 10.424, 17.114], [7.229, 0.176, 20.933], [5.48, 5.755, 22.75], [0.21, 2.896, 20.735], [3.727, 1.646, 22.319], [7.165, 4.129, 17.139], [1.976, 0.506, 22.736], [5.261, 5.47, 15.097], [5.475, 2.944, 22.704], [1.956, 9.227, 19.161], [1.986, 8.199, 22.682], [3.745, 8.148, 20.731], [0.222, 1.647, 22.318], [5.563, 6.758, 18.6], [3.736, 6.901, 22.319], [8.887, 6.728, 18.775], [8.982, 8.196, 22.696], [7.411, 6.765, 16.697], [1.982, 5.759, 22.742], [1.969, 2.946, 22.685], [5.481, 9.561, 21.215], [0.217, 7.792, 18.612], [8.978, 0.501, 22.744], [3.73, 0.176, 20.924], [5.486, 8.197, 22.694], [7.211, 2.829, 18.662], [5.257, 10.299, 17.214], [5.481, 4.31, 21.227], [3.57, 6.374, 17.068], [3.79, 2.555, 18.588], [1.918, 3.985, 18.979], [5.309, 5.238, 17.232], [5.472, 0.501, 22.742], [0.414, 1.19, 17.133], [0.205, 6.407, 17.018], [7.225, 1.647, 22.326], [5.705, 1.52, 18.349], [8.977, 9.56, 21.217], [3.572, 9.112, 17.194], [8.984, 5.754, 22.748], [3.735, 2.897, 20.738], [0.36, 9.164, 17.123], [3.733, 5.423, 20.934], [1.995, 0.006, 17.604], [7.305, 9.613, 17.171], [5.444, 4.02, 19.111], [0.03, 3.92, 17.101], [8.968, 2.944, 22.702], [7.223, 2.894, 20.741], [1.979, 9.565, 21.211], [9.048, 9.27, 19.028], [0.227, 5.422, 20.933], [3.673, 7.728, 18.625], [3.635, 1.113, 17.065], [0.206, 2.616, 18.581], [8.967, 4.055, 19.094], [2.023, 1.48, 19.009], [8.758, 1.56, 18.294], [1.89, 5.173, 17.275], [1.916, 6.689, 18.895], [0.225, 8.146, 20.733], [7.233, 6.901, 22.326], [8.972, 5.293, 17.314], [7.235, 8.145, 20.736], [5.418, 9.72, 15.314], [0.993, 4.856, 11.11], [0.125, 4.222, 13.472], [4.124, 8.59, 13.199], [7.209, 7.669, 10.829], [6.974, 6.546, 14.671], [3.804, 3.89, 17.155], [5.834, 5.136, 12.344], [3.975, 5.071, 13.491]]}, "structure_after_r2SCAN": {"cell_angstrom": [10.5, 10.5, 28.0], "elements": "O O O O O O Si Si Si O O O Si O Si Si Si Si O O O O O Si O O O Si O O Si O O O Si O O O Si O O Si O O O O O Si Si O Si O O O O O Si O O Si O Si O Si Si Si O O Si O O O O Hf Hf O Hf Hf O O Hf O O O Hf O O O O O O O Hf O Hf O O O O O Hf Hf O O O Hf Hf Hf O Hf O Hf O O O Hf O Hf O O O O O Hf O O O O O Hf O O Hf O Hf O O O Hf O O Hf Hf O O Ba O O Ba In O O In", "tags": "110011000000110100011000011101011011011011000001000010111000010101010111122221121222212121222121212221222112111121121212212111122212111111112212111111111", "positions_angstrom": [[2.422, 3.241, 12.75], [3.241, 4.942, 10.408], [2.245, 6.961, 6.036], [9.739, 0.756, 5.25], [1.664, 0.774, 11.02], [5.744, -0.05, 10.572], [4.377, 3.445, 6.818], [8.325, 4.834, 6.598], [2.793, 5.748, 6.965], [3.972, 4.904, 6.185], [1.731, 2.239, 8.888], [9.006, 8.667, 5.577], [5.29, 9.106, 13.672], [8.764, 1.999, 13.697], [6.05, 4.673, 8.826], [9.852, 0.769, 13.86], [5.438, 9.182, 6.654], [8.047, 7.608, 6.374], [8.058, 1.578, 7.02], [3.966, 1.809, 10.99], [3.742, 7.559, 10.726], [2.16, 9.079, 7.787], [0.265, 2.458, 6.826], [9.608, 6.411, 8.609], [4.755, 3.789, 8.378], [6.845, 3.965, 10.017], [6.437, 7.955, 13.266], [0.786, 9.963, 11.377], [3.973, 8.956, 5.978], [8.316, 4.605, 14.71], [6.451, 1.424, 6.898], [0.783, 1.555, 14.169], [1.942, 4.058, 15.068], [10.213, 9.863, 7.457], [8.896, 3.612, 13.578], [8.203, 4.054, 12.165], [1.187, 9.284, 5.379], [5.536, 6.103, 9.431], [5.268, 1.082, 11.703], [9.506, 5.06, 7.711], [9.306, 6.223, 10.146], [1.325, 3.095, 13.952], [5.422, 9.258, 8.297], [1.712, 4.614, 7.436], [3.032, 2.526, 6.704], [6.487, 8.022, 6.248], [5.645, 2.652, 6.186], [3.885, 6.219, 9.784], [9.346, 2.083, 6.16], [3.34, 6.514, 8.277], [2.411, 8.58, 6.251], [6.914, 4.845, 7.445], [9.206, -0.263, 14.882], [8.411, 7.38, 7.983], [0.278, 9.463, 9.894], [10.125, -0.052, 12.4], [2.712, 1.407, 9.994], [0.404, 7.352, 8.38], [8.251, 6.157, 5.661], [1.647, 2.975, 7.459], [6.047, 0.08, 6.094], [2.92, 7.729, 12.173], [5.942, 1.275, 8.431], [6.674, 3.848, 11.646], [10.173, 9.781, 5.836], [5.093, 0.102, 9.11], [8.738, 3.546, 5.676], [3.512, 0.376, 9.027], [0.667, 8.96, 8.4], [6.257, 2.311, 11.971], [1.632, 8.707, 11.935], [5.293, 0.105, 12.963], [2.469, 6.296, 12.727], [1.747, 3.647, 20.992], [8.744, 3.64, 20.998], [-0.005, -0.495, 20.7], [0.0, 6.23, 22.093], [7.06, 7.422, 18.306], [5.234, 8.621, 18.828], [6.998, 4.756, 20.713], [9.008, 9.832, 16.907], [6.998, -0.494, 20.707], [5.249, 5.086, 22.524], [-0.021, 2.227, 20.509], [3.496, 0.977, 22.093], [6.938, 3.565, 16.914], [1.745, -0.163, 22.51], [5.081, 4.992, 14.954], [5.244, 2.275, 22.478], [1.727, 8.581, 18.917], [1.755, 7.53, 22.456], [3.514, 7.479, 20.505], [-0.009, 0.978, 22.092], [5.359, 6.147, 18.381], [3.505, 6.232, 22.093], [8.667, 6.101, 18.551], [8.751, 7.527, 22.47], [7.244, 6.274, 16.477], [1.751, 5.09, 22.516], [1.739, 2.277, 22.459], [5.25, 8.892, 20.989], [-0.011, 7.188, 18.38], [8.747, -0.168, 22.518], [3.5, -0.494, 20.698], [5.255, 7.528, 22.468], [6.996, 2.246, 18.441], [5.046, 9.752, 17.105], [5.25, 3.641, 21.001], [3.364, 5.791, 16.86], [3.527, 1.955, 18.379], [1.694, 3.353, 18.759], [5.074, 4.624, 17.062], [5.242, -0.168, 22.516], [0.185, 0.592, 16.92], [-0.009, 5.826, 16.783], [6.994, 0.978, 22.1], [5.476, 0.943, 18.174], [8.746, 8.891, 20.991], [3.382, 8.528, 16.97], [8.753, 5.085, 22.522], [3.504, 2.228, 20.512], [0.119, 8.57, 16.878], [3.502, 4.754, 20.708], [1.768, -0.601, 17.392], [7.086, 9.038, 17.009], [5.211, 3.408, 18.88], [-0.14, 3.332, 16.829], [8.738, 2.275, 22.476], [6.992, 2.225, 20.515], [1.748, 8.896, 20.985], [8.847, 8.646, 18.798], [-0.004, 4.753, 20.707], [3.459, 7.137, 18.401], [3.395, 0.53, 16.878], [-0.024, 2.02, 18.346], [8.764, 3.423, 18.838], [1.773, 0.851, 18.802], [8.514, 0.958, 18.051], [1.68, 4.612, 17.1], [1.693, 6.062, 18.659], [-0.006, 7.478, 20.507], [7.002, 6.232, 22.1], [8.763, 4.716, 17.056], [7.004, 7.476, 20.51], [5.322, 9.436, 15.188], [0.867, 4.771, 11.081], [-0.016, 3.887, 13.344], [3.88, 8.473, 13.2], [7.182, 7.737, 10.772], [6.728, 6.132, 14.483], [3.557, 3.294, 16.939], [5.728, 4.963, 12.328], [3.717, 4.74, 13.439]]}, "run_times": ["melt and quench of 2 cells with the learned potential PET-MAD, 64 runs (153 atoms): 2,117 to 4,718 s each on 4 vCPUs (AMD EPYC, Intel Xeon).", "r²SCAN relaxation, 128 runs (153 atoms): 93 to 873 s each on 16 vCPUs (AMD EPYC, Intel Xeon).", "HSE06 single point, 4 runs (153 atoms): 339 to 853 s each on 16 vCPUs (AMD EPYC, Intel Xeon)."]}